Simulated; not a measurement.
{"formula": "Ti3Sn7O20", "space_group": "Cmmm", "property": "infrared spectrum", "method": {"name": "r²SCAN, from the harmonic vibrations at Γ and the Born charges", "program": "dft", "known_error": "In our tests of r²SCAN on 200 measured infrared and Raman lines of 41 crystals, half of the frequencies were within 1.6% and nine in ten within 7%, soft ones worst, but no intensity was compared with a measurement."}, "notes": ["By symmetry, the optical modes are 14Ag + 6B1g + 11B2g + 11B3g, seen in Raman spectra alone; 15B1u + 13B2u + 13B3u, seen in infrared spectra alone; and 4Au, seen in neither.", "Only a few kinds of bond are examined in naming a mode's motion, so it may also stretch others.", "The lines are at their harmonic, transverse frequencies. Stability away from Γ wasn't calculated. Intensities are areas, averaged over directions and for a mole of the formula as it's written. A relative one has the largest as 100, and is null where symmetry forbids the line. Brackets give the direction of the field that is absorbed. Only the main shares of the kinetic energy are given.", "The values leave out spin–orbit coupling.", "The remaining notes are on the crystal's structure and ground state.", "The gap in r²SCAN is typically 20 to 30% too narrow, by our tests."], "values": {"infrared_active_lines": 41, "strongest_line_cm-1": 381, "its_intensity_km_per_mol": 8389, "total_intensity_km_per_mol": 36126, "highest_polar_longitudinal_frequency_cm-1": 766, "lines": [{"frequency_cm-1": 76, "symmetry": "B3g", "relative_intensity": null, "raman_active": true, "kinetic_energy": "Sn 64%, Ti 21%"}, {"frequency_cm-1": 78, "symmetry": "B2u (∥ b)", "relative_intensity": 0, "raman_active": false, "kinetic_energy": "Sn 76%"}, {"frequency_cm-1": 78, "symmetry": "B3u (∥ a)", "relative_intensity": 0, "raman_active": false, "kinetic_energy": "Sn 73%"}, {"frequency_cm-1": 81, "symmetry": "B2g", "relative_intensity": null, "raman_active": true, "kinetic_energy": "Sn 71%"}, {"frequency_cm-1": 120, "symmetry": "B2u (∥ b)", "relative_intensity": 0, "raman_active": false, "kinetic_energy": "Sn 64%, Ti 33%"}, {"frequency_cm-1": 121, "symmetry": "B3g", "relative_intensity": null, "raman_active": true, "kinetic_energy": "Sn 82%"}, {"frequency_cm-1": 124, "symmetry": "B3u (∥ a)", "relative_intensity": 0, "raman_active": false, "kinetic_energy": "Sn 70%, Ti 27%"}, {"frequency_cm-1": 126, "symmetry": "B2g", "relative_intensity": null, "raman_active": true, "kinetic_energy": "Sn 91%"}, {"frequency_cm-1": 131, "symmetry": "B1g", "relative_intensity": null, "raman_active": true, "kinetic_energy": "O 100%"}, {"frequency_cm-1": 147, "symmetry": "B1u (∥ c)", "relative_intensity": 0, "raman_active": false, "kinetic_energy": "Sn 85%"}, {"frequency_cm-1": 170, "symmetry": "Ag", "relative_intensity": null, "raman_active": true, "kinetic_energy": "Sn 75%, O 19%"}, {"frequency_cm-1": 170, "symmetry": "B1g", "relative_intensity": null, "raman_active": true, "kinetic_energy": "O 100%"}, {"frequency_cm-1": 171, "symmetry": "B1u (∥ c)", "relative_intensity": 0, "raman_active": false, "kinetic_energy": "Sn 70%, O 18%"}, {"frequency_cm-1": 174, "symmetry": "Au", "relative_intensity": null, "raman_active": false, "kinetic_energy": "O 100%"}, {"frequency_cm-1": 199, "symmetry": "B3g", "relative_intensity": null, "raman_active": true, "kinetic_energy": "Sn 93%"}, {"frequency_cm-1": 206, "symmetry": "B2u (∥ b)", "relative_intensity": 2, "raman_active": false, "kinetic_energy": "Sn 71%"}, {"frequency_cm-1": 206, "symmetry": "B2g", "relative_intensity": null, "raman_active": true, "kinetic_energy": "Sn 85%"}, {"frequency_cm-1": 224, "symmetry": "B3u (∥ a)", "relative_intensity": 13, "raman_active": false, "kinetic_energy": "Sn 64%, Ti 26%"}, {"frequency_cm-1": 228, "symmetry": "B1u (∥ c)", "relative_intensity": 2, "raman_active": false, "kinetic_energy": "Sn 81%"}, {"frequency_cm-1": 229, "symmetry": "B2u (∥ b)", "relative_intensity": 39, "raman_active": false, "kinetic_energy": "O 85%"}, {"frequency_cm-1": 236, "symmetry": "B2g", "relative_intensity": null, "raman_active": true, "kinetic_energy": "O 89%"}, {"frequency_cm-1": 238, "symmetry": "Ag", "relative_intensity": null, "raman_active": true, "kinetic_energy": "Sn 77%, Ti 15%"}, {"frequency_cm-1": 239, "symmetry": "B3u (∥ a)", "relative_intensity": 43, "raman_active": false, "kinetic_energy": "O 80%, Sn 20%"}, {"frequency_cm-1": 242, "symmetry": "B2u (∥ b)", "relative_intensity": 12, "raman_active": false, "kinetic_energy": "O 78%"}, {"frequency_cm-1": 248, "symmetry": "B1g", "relative_intensity": null, "raman_active": true, "kinetic_energy": "O 100%"}, {"frequency_cm-1": 256, "symmetry": "Au", "relative_intensity": null, "raman_active": false, "kinetic_energy": "O 100%"}, {"frequency_cm-1": 271, "symmetry": "B3g", "relative_intensity": null, "raman_active": true, "kinetic_energy": "O 89%"}, {"frequency_cm-1": 273, "symmetry": "B3u (∥ a)", "relative_intensity": 10, "raman_active": false, "kinetic_energy": "O 82%"}, {"frequency_cm-1": 280, "symmetry": "B2u (∥ b)", "relative_intensity": 9, "raman_active": false, "kinetic_energy": "O 94%"}, {"frequency_cm-1": 286, "symmetry": "Ag", "relative_intensity": null, "raman_active": true, "kinetic_energy": "Sn 89%"}, {"frequency_cm-1": 287, "symmetry": "B2u (∥ b)", "relative_intensity": 4, "raman_active": false, "kinetic_energy": "Ti 63%, Sn 33%"}, {"frequency_cm-1": 288, "symmetry": "B3u (∥ a)", "relative_intensity": 0, "raman_active": false, "kinetic_energy": "O 77%"}, {"frequency_cm-1": 288, "symmetry": "B3g", "relative_intensity": null, "raman_active": true, "kinetic_energy": "O 97%"}, {"frequency_cm-1": 292, "symmetry": "B2g", "relative_intensity": null, "raman_active": true, "kinetic_energy": "O 96%"}, {"frequency_cm-1": 297, "symmetry": "B2g", "relative_intensity": null, "raman_active": true, "kinetic_energy": "Ti 71%, Sn 26%", "motion": "stretches Ti–O"}, {"frequency_cm-1": 298, "symmetry": "B3u (∥ a)", "relative_intensity": 8, "raman_active": false, "kinetic_energy": "Sn 38%, Ti 36%, O 26%"}, {"frequency_cm-1": 306, "symmetry": "B3g", "relative_intensity": null, "raman_active": true, "kinetic_energy": "Ti 53%, Sn 45%"}, {"frequency_cm-1": 325, "symmetry": "Au", "relative_intensity": null, "raman_active": false, "kinetic_energy": "O 100%"}, {"frequency_cm-1": 325, "symmetry": "B2u (∥ b)", "relative_intensity": 1, "raman_active": false, "kinetic_energy": "Ti 50%, Sn 45%"}, {"frequency_cm-1": 326, "symmetry": "B3u (∥ a)", "relative_intensity": 5, "raman_active": false, "kinetic_energy": "Ti 53%, Sn 42%"}, {"frequency_cm-1": 329, "symmetry": "B1g", "relative_intensity": null, "raman_active": true, "kinetic_energy": "O 100%"}, {"frequency_cm-1": 332, "symmetry": "B1u (∥ c)", "relative_intensity": 0, "raman_active": false, "kinetic_energy": "Ti 57%, Sn 22%, O 20%"}, {"frequency_cm-1": 335, "symmetry": "Ag", "relative_intensity": null, "raman_active": true, "kinetic_energy": "Ti 54%, Sn 36%"}, {"frequency_cm-1": 345, "symmetry": "B1u (∥ c)", "relative_intensity": 49, "raman_active": false, "kinetic_energy": "Ti 72%, Sn 15%", "motion": "stretches Ti–O"}, {"frequency_cm-1": 379, "symmetry": "B1g", "relative_intensity": null, "raman_active": true, "kinetic_energy": "O 100%"}, {"frequency_cm-1": 381, "symmetry": "B1u (∥ c)", "relative_intensity": 100, "raman_active": false, "kinetic_energy": "O 69%, Sn 30%", "motion": "stretches Sn–O"}, {"frequency_cm-1": 385, "symmetry": "Au", "relative_intensity": null, "raman_active": false, "kinetic_energy": "O 100%"}, {"frequency_cm-1": 398, "symmetry": "B1g", "relative_intensity": null, "raman_active": true, "kinetic_energy": "O 100%"}, {"frequency_cm-1": 404, "symmetry": "B3g", "relative_intensity": null, "raman_active": true, "kinetic_energy": "O 99%", "motion": "stretches Ti–O and Sn–O"}, {"frequency_cm-1": 432, "symmetry": "B3u (∥ a)", "relative_intensity": 2, "raman_active": false, "kinetic_energy": "O 97%", "motion": "stretches Ti–O and Sn–O"}, {"frequency_cm-1": 432, "symmetry": "B3g", "relative_intensity": null, "raman_active": true, "kinetic_energy": "O 100%"}, {"frequency_cm-1": 447, "symmetry": "B2u (∥ b)", "relative_intensity": 4, "raman_active": false, "kinetic_energy": "O 96%", "motion": "stretches Ti–O"}, {"frequency_cm-1": 448, "symmetry": "B2g", "relative_intensity": null, "raman_active": true, "kinetic_energy": "O 100%", "motion": "stretches Sn–O"}, {"frequency_cm-1": 475, "symmetry": "B2u (∥ b)", "relative_intensity": 0, "raman_active": false, "kinetic_energy": "O 98%"}, {"frequency_cm-1": 482, "symmetry": "B2u (∥ b)", "relative_intensity": 9, "raman_active": false, "kinetic_energy": "O 96%", "motion": "stretches Sn–O and Ti–O"}, {"frequency_cm-1": 485, "symmetry": "B3u (∥ a)", "relative_intensity": 17, "raman_active": false, "kinetic_energy": "O 96%", "motion": "stretches Sn–O and Ti–O"}, {"frequency_cm-1": 488, "symmetry": "B2g", "relative_intensity": null, "raman_active": true, "kinetic_energy": "O 96%", "motion": "stretches Sn–O and Ti–O"}, {"frequency_cm-1": 499, "symmetry": "B2g", "relative_intensity": null, "raman_active": true, "kinetic_energy": "O 98%", "motion": "stretches Sn–O"}, {"frequency_cm-1": 527, "symmetry": "B3g", "relative_intensity": null, "raman_active": true, "kinetic_energy": "O 98%", "motion": "stretches Sn–O"}, {"frequency_cm-1": 528, "symmetry": "B1u (∥ c)", "relative_intensity": 0, "raman_active": false, "kinetic_energy": "O 94%", "motion": "stretches Sn–O"}, {"frequency_cm-1": 528, "symmetry": "B3u (∥ a)", "relative_intensity": 2, "raman_active": false, "kinetic_energy": "O 98%", "motion": "stretches Sn–O"}, {"frequency_cm-1": 538, "symmetry": "Ag", "relative_intensity": null, "raman_active": true, "kinetic_energy": "O 97%", "motion": "stretches Sn–O"}, {"frequency_cm-1": 548, "symmetry": "B1u (∥ c)", "relative_intensity": 4, "raman_active": false, "kinetic_energy": "O 95%", "motion": "stretches Sn–O"}, {"frequency_cm-1": 553, "symmetry": "B2g", "relative_intensity": null, "raman_active": true, "kinetic_energy": "O 96%", "motion": "stretches Sn–O"}, {"frequency_cm-1": 557, "symmetry": "B3g", "relative_intensity": null, "raman_active": true, "kinetic_energy": "O 95%", "motion": "stretches Sn–O"}, {"frequency_cm-1": 566, "symmetry": "B2u (∥ b)", "relative_intensity": 49, "raman_active": false, "kinetic_energy": "O 93%", "motion": "stretches Sn–O"}, {"frequency_cm-1": 570, "symmetry": "B3u (∥ a)", "relative_intensity": 27, "raman_active": false, "kinetic_energy": "O 93%", "motion": "stretches Sn–O"}, {"frequency_cm-1": 572, "symmetry": "B3g", "relative_intensity": null, "raman_active": true, "kinetic_energy": "O 95%", "motion": "stretches Sn–O"}, {"frequency_cm-1": 576, "symmetry": "B2u (∥ b)", "relative_intensity": 0, "raman_active": false, "kinetic_energy": "O 95%", "motion": "stretches Sn–O"}, {"frequency_cm-1": 580, "symmetry": "B2g", "relative_intensity": null, "raman_active": true, "kinetic_energy": "O 95%", "motion": "stretches Sn–O"}, {"frequency_cm-1": 581, "symmetry": "Ag", "relative_intensity": null, "raman_active": true, "kinetic_energy": "O 99%", "motion": "stretches Sn–O and Ti–O"}, {"frequency_cm-1": 581, "symmetry": "B1u (∥ c)", "relative_intensity": 0, "raman_active": false, "kinetic_energy": "O 97%", "motion": "stretches Sn–O"}, {"frequency_cm-1": 594, "symmetry": "B1u (∥ c)", "relative_intensity": 0, "raman_active": false, "kinetic_energy": "O 96%", "motion": "stretches Sn–O"}, {"frequency_cm-1": 596, "symmetry": "Ag", "relative_intensity": null, "raman_active": true, "kinetic_energy": "O 99%", "motion": "stretches Sn–O"}, {"frequency_cm-1": 597, "symmetry": "Ag", "relative_intensity": null, "raman_active": true, "kinetic_energy": "O 98%", "motion": "stretches Sn–O and Ti–O"}, {"frequency_cm-1": 602, "symmetry": "B1u (∥ c)", "relative_intensity": 0, "raman_active": false, "kinetic_energy": "O 98%", "motion": "stretches Sn–O"}, {"frequency_cm-1": 607, "symmetry": "Ag", "relative_intensity": null, "raman_active": true, "kinetic_energy": "O 97%", "motion": "stretches Sn–O"}, {"frequency_cm-1": 609, "symmetry": "B3u (∥ a)", "relative_intensity": 15, "raman_active": false, "kinetic_energy": "O 94%", "motion": "stretches Sn–O"}, {"frequency_cm-1": 670, "symmetry": "Ag", "relative_intensity": null, "raman_active": true, "kinetic_energy": "O 91%", "motion": "stretches Sn–O"}, {"frequency_cm-1": 671, "symmetry": "B1u (∥ c)", "relative_intensity": 0, "raman_active": false, "kinetic_energy": "O 88%", "motion": "stretches Sn–O"}, {"frequency_cm-1": 689, "symmetry": "B1u (∥ c)", "relative_intensity": 0, "raman_active": false, "kinetic_energy": "O 98%", "motion": "stretches Sn–O"}, {"frequency_cm-1": 707, "symmetry": "B1u (∥ c)", "relative_intensity": 0, "raman_active": false, "kinetic_energy": "O 76%, Ti 18%", "motion": "stretches Ti–O and Sn–O"}, {"frequency_cm-1": 710, "symmetry": "Ag", "relative_intensity": null, "raman_active": true, "kinetic_energy": "O 74%, Ti 18%", "motion": "stretches Ti–O and Sn–O"}, {"frequency_cm-1": 724, "symmetry": "Ag", "relative_intensity": null, "raman_active": true, "kinetic_energy": "O 99%", "motion": "stretches Sn–O"}, {"frequency_cm-1": 757, "symmetry": "Ag", "relative_intensity": null, "raman_active": true, "kinetic_energy": "O 100%", "motion": "stretches Sn–O"}, {"frequency_cm-1": 758, "symmetry": "B1u (∥ c)", "relative_intensity": 0, "raman_active": false, "kinetic_energy": "O 100%", "motion": "stretches Sn–O and Ti–O"}, {"frequency_cm-1": 773, "symmetry": "Ag", "relative_intensity": null, "raman_active": true, "kinetic_energy": "O 100%", "motion": "stretches Sn–O"}]}, "structure": {"cell": {"a": 6.657, "b": 6.662, "c": 15.678}, "sites": [["Ti", "2a", 0, 0, 0], ["Ti", "4l", 0, 0.5, 0.2995], ["Sn", "2c", 0.5, 0, 0.5], ["Sn", "4k", 0, 0, 0.1993], ["Sn", "4k", 0, 0, 0.3975], ["Sn", "4l", 0, 0.5, 0.0995], ["O", "4h", 0.1942, 0, 0.5], ["O", "4i", 0, 0.2972, 0], ["O", "8n", 0, 0.3088, 0.2032], ["O", "8n", 0, 0.3092, 0.3955], ["O", "8o", 0.1912, 0, 0.0959], ["O", "8o", 0.2029, 0, 0.2987]], "relaxed_in": "r²SCAN", "starting_structure": "a calculated one from the Materials Project"}, "ground_state": {"method": "r²SCAN", "program": "dft", "energy_above_hull_meV_per_atom": 30, "magnetic_order": "none"}, "notes_on_the_results": {"notes": ["The Born charges, as means over directions and each element's atoms, are 5.94 for Ti, 4.51 for Sn and −2.47 for O. A line's dipole needn't follow from the mean Born charges, since their principal values run from 3.12 to 5.58 for Sn and from −4.14 to −1.34 for O."]}, "run_times": {"this_property": ["r²SCAN DFPT Γ-point phonons, permittivity and Born charges with their ground state (30 atoms, 50 k-points, further k-points of its own for the field's response): 5.3 min on 4 vCPUs (AMD EPYC 9R45)."]}}